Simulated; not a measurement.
{"formula": "Mg2Rh", "space_group": "Cmcm", "property": "orbital make-up of the electronic states", "method": {"name": "r²SCAN, with Löwdin's projections of the states", "program": "our DFT code", "known_error": "In our tests on 61 crystals, our DFT code and VASP agreed within 0.05 eV on a centre and 1 point on a share nine times in ten, but another choice of orbitals often changes a share by 10 to 60% of itself, and typically moves a centre by 0.1 eV, or by 0.3 for an early metal's d and 0.7 for a metal's p."}, "notes": ["Our DFT code projects the states on free atoms' orbitals, made orthogonal by Löwdin's method, and our own script averages over energy, so counts and shares are approximate.", "A shell's centre is the mean energy of the middle 80% of its filled states, over all its element's atoms, and its marks are the means around their 10% and 90% points. Its count includes its share of the bonds, so a formally empty shell has one too.", "Energies are from the Fermi level, and states are counted down to −12 eV. A shell may have gaps between its marks, so its centre is a mean and needn't be a level. Weight in a distant band can pull a mark far out, and the centre too.", "Densities of states are of both spins, and are converged to about 5%, except beside narrow peaks and in dips. Those at the Fermi level are averaged over about 0.1 eV, so beside a steep edge they take in its tail."], "caution": "Some of these results are doubtful; see the notes after them.", "structure": {"cell": {"a": 3.207, "b": 13.604, "c": 4.482}, "sites": [["Mg", "4c", 0, 0.0635, 0.25], ["Mg", "4c", 0, 0.7439, 0.25], ["Rh", "4c", 0, 0.399, 0.25]], "relaxed_in": "r²SCAN", "starting_structure": "a calculated one from the Alexandria database"}, "values": {"filled_shells": {"Rh 4d": {"electrons_per_atom": 9.0, "centre_eV": -1.96, "lower_mark_eV": -3.2, "upper_mark_eV": -1.0}}, "states_at_the_fermi_level_per_eV_per_atom": 0.28, "mean_states_per_eV_per_atom_in_ranges_from_the_fermi_level": {"−1.5 to 0 eV": 0.79, "−0.3 to 0 eV": 0.29, "0 to 0.3 eV": 0.26, "0 to 1.5 eV": 0.33}, "shares_at_the_fermi_level_percent": {"Rh 4d": 28, "the rest": 72}, "states_at_the_fermi_level_per_eV_per_atom_of_its_element": {"Rh 4d": 0.23}}, "ground_state": {"method": "r²SCAN", "program": "our DFT code", "energy_above_hull_meV_per_atom": 31, "magnetic_order": "none"}, "notes_on_the_results": {"notes": ["Within 1.5 eV of the Fermi level the density of states, per eV and atom and averaged over about 0.1 eV, is highest (1.81) at −1.25 eV. It stays above half of that from −2.83 to −0.98 eV, which reaches beyond those 1.5 eV. Within 1.5 eV of the Fermi level it is lowest (0.22) at +0.50 eV.", "The rest of the states lies in shells that aren't named, such as most elements' outer s, or in no orbital, as between the atoms. At the Fermi level it is so large that the named shells are a poor description. Most metals' empty p shells aren't projected on, so their neighbours' counts and shares take in part of that weight.", "The remaining notes are on the crystal's structure and ground state.", "The crystal lies 31 meV per atom above another structure of this formula, one from the Materials Project in space group I4/mmm."]}, "run_times": {"this_property": ["Our DFT code, r²SCAN single point with density of states (6 atoms, 968 k-points, 6,615-point k-mesh for the density of states): 20 s on 16 vCPUs (AMD EPYC)."]}}